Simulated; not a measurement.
{"formula": "Mo2O4(P2O7)", "space_group": "Pnma", "property": "point defect", "of": {"defect": "Yb on Mo's site", "site_is_one_of": [["Mo", "4c", -0.0005, 0.25, 0.2231], ["Mo", "4c", 0.2498, 0.25, 0.4778]]}, "method": {"name": "r²SCAN supercell at one k-point, searched from several starting structures in PBEsol, corrected for its size, and set against HSE06's band edges", "program": "VASP 6.6.1, with our DFT code for the band edges and the permittivity, and pydefect 0.10.1 for the correction", "known_error": "Levels of a 4f shell weren't checked against measurement, but in r²SCAN Eu's lay 1.1 and 2.9 eV nearer the valence band, in two crystals, than an empirical model of spectra puts them; formation energies were 0.5 eV off for Schottky and Frenkel pairs, nearly all in halides, and a like calculation of neutral oxygen vacancies was 0.8 eV off."}, "notes": ["Charges from 0 to −4 were calculated, in a supercell of 120 atoms whose images lie 12.4 Å apart. There, at one mean-value k-point, away from Γ, VASP relaxed 16 defect structures with PBEsol, and then, with r²SCAN, the best at each charge that the defect held. A relaxation stops, often at its first step in the second functional, once it is predicted to gain under 4 meV more in the first or 8 meV in the second, and that gain is counted. One that runs out of steps may have up to 50 meV left. The size correction (after Kumagai and Oba) uses a static permittivity of 5.9 to 10.5 by axis.", "Each charge's spin was chosen at a k-point that splits degenerate levels, and in PBEsol unless another came close there, so a higher one may be the true one. Only the nearest neighbours are listed, so longer bonds may be left out.", "The remaining notes are on the crystal's structure and ground state.", "A real form can lie above another if it is made at high pressure or temperature. DFT can also misrank two forms, as r²SCAN puts rutile above anatase, and hcp Co above bcc.", "In a wide-gap oxide of Ti, V, Nb, Ta, Mo or W, the gap in r²SCAN is typically 0 to 15% below the measured edge of absorption, by our tests."], "caution": "Some of these results are doubtful; see the notes after them.", "structure": {"cell": {"a": 12.681, "b": 6.315, "c": 10.621}, "sites": [["Mo", "4c", -0.0005, 0.25, 0.2231], ["Mo", "4c", 0.2498, 0.25, 0.4778], ["P", "4c", 0.0306, 0.25, 0.6883], ["P", "4c", 0.3436, 0.25, 0.9861], ["O", "4c", 0.046, 0.25, 0.0758], ["O", "4c", 0.107, 0.25, 0.5806], ["O", "4c", 0.112, 0.25, 0.3145], ["O", "4c", 0.3299, 0.25, 0.6019], ["O", "4c", 0.3363, 0.25, 0.3516], ["O", "4c", 0.4101, 0.25, 0.1006], ["O", "4c", 0.414, 0.25, 0.8633], ["O", "8d", 0.037, 0.0547, 0.7719], ["O", "8d", 0.2265, 0.5558, 0.4703]], "relaxed_in": "r²SCAN", "starting_structure": "a measured one from the Crystallography Open Database"}, "values": {"stable_charges": null, "transition_levels": null, "formation_energy_with_fermi_level_at_valence_band_top_eV": null, "formation_energy_with_fermi_level_in_mid_gap_eV": null}, "ground_state": {"method": "r²SCAN", "program": "our DFT code", "energy_above_hull_meV_per_atom": 17, "magnetic_order": "none"}, "notes_on_the_results": {"notes": ["The band edges are HSE06's, by our DFT code, 4.2 eV apart. Aligned by the mean electrostatic potential, HSE06's valence-band top lies 0.76 eV below r²SCAN's, and its conduction-band bottom 0.35 eV above r²SCAN's, whose gap is 3.10 eV with the supercell's settings. Unless it is said below, a deep level stays put while those edges move, so its depth changes by that edge's shift.", "The defect's levels aren't settled, since at a charge of 0, −1, −2 and −4 a run didn't finish or didn't settle.", "The study goes on without counting those runs of the defect, so none of the numbers below is settled. That leaves no calculated state at a charge of 0, −1 and −4, though one there may be stable. It may lie far lower, so any formation energy below may be far too high, and any charge beyond those that were calculated is a guess. As the Fermi level rises through the gap, the defect's charge goes from 0 to −1, then −2. (0/−1) isn't settled: at a charge of 0, a state that holds its hole may be missing. (−1/−2) isn't settled: at a charge of −1, a state that holds its hole may be missing. It isn't known whether the defect can turn positive.", "At a charge of −2, with two unpaired electrons and 97% of the atoms' spin on one Yb and one O, it has 6 O at 2.09 to 2.37 Å, where Mo had 6 O at 1.67 to 2.22 Å.", "Formation energy, not settled: 7.60 eV with the Fermi level in mid-gap (11.32 eV or less at the valence-band top and 3.38 eV at the conduction-band bottom), under the conditions of growth that favour the defect most, with chemical potentials, counted from the elements at 0 K, of −8.92 eV for Yb and −5.09 eV for Mo, in equilibrium with solid Mo₃O₆(P₂O₇) (structure by analogy), solid YbPO₄ from the Materials Project and solid Mo₂O₂(PO₄)(P₂O₇) from the Materials Project.", "At a charge of 0, −1, −2, −3 and −4 at least one starting structure didn't settle, or rearranged the whole cell, and is left out. It didn't settle on every site, so a lower one may have been missed. Where Yb has a partly filled d or f shell, its levels are less sure, since r²SCAN misplaces such a shell. Spin–orbit coupling is left out, though it is strong in the f shell of Yb.", "The remaining notes are on the crystal's structure and ground state.", "The crystal lies 17 meV per atom above another structure of this formula, one built by analogy with a form of W₂P₂O₁₁, in space group Pnma too but with its atoms arranged differently."]}, "run_times": {"this_property": ["Our DFT code, r²SCAN single point (60 atoms, 12 k-points): 30 s on 4 vCPUs (AMD EPYC).", "Our DFT code, HSE06 single point with band energies (60 atoms, 12 k-points, bands at 2 k-points): 5.6 min on 32 vCPUs (AMD EPYC).", "Our DFT code, r²SCAN single point with band energies (60 atoms, 45 k-points, bands at 4 k-points): 19 s on 16 vCPUs (AMD EPYC).", "Our DFT code, r²SCAN DFPT Γ-point phonons, permittivity and Born charges with their ground state (60 atoms, 12 k-points, further k-points of its own for the field's response): 3.7 min on 16 vCPUs (AMD EPYC).", "pydefect, finite-size charge corrections, 7 runs: 2 to 3 s each on 4 vCPUs, summing to 17 s.", "Its runs, timed or not, include those on the perfect crystal, and any on an element, but not those behind its hull of competing phases."]}}